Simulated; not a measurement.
{"formula": "Sc2ZrAu4Zn2", "space_group": "Amm2", "property": "optical response and colour of a metal", "method": {"name": "r²SCAN", "program": "dft", "known_error": "In our tests on 21 metals, its reflectance near 633 nm missed the measured one by 4 percentage points in the median, but by 19 to 28 in copper, TiN and AuAl₂, and in an earlier test by 38 in VN."}, "notes": ["The spectrum is that of independent particles, without local fields or spin–orbit coupling. The free electrons' damping isn't calculated, but taken as 0.1 eV. The transitions between bands are smeared by 0.1 eV, and their lifetimes, which would smooth peaks and dips, are left out.", "A reflectance is a flat surface's at normal incidence, and the colour is that of its mirror reflection in daylight. They and ε are means over polarisations. The film is free-standing and has that mean ε, and the sunlight is AM1.5G. The sphere is far smaller than the wavelength, and a value for a range is a mean over photon energy.", "r²SCAN puts the filled d bands of Au too high, so any transitions from them begin too low, in a true metal by some tenths of an eV.", "The lowest plasmon is taken as the first energy at which ε₁ rises through zero with an ε₂ under 2, or under 5 if that zero is sharp. The strongest peak of energy loss can lie far higher. Over 8 eV ε₁ often grazes zero, so the plasmon can be many eV wide, and another zero could have counted. Its energy hasn't been tested against measurement."], "structure": {"cell": {"a": 3.462, "b": 12.617, "c": 7.581}, "sites": [["Sc", "4d", 0, 0.1861, 0], ["Zr", "2a", 0, 0, 0.3907], ["Au", "2a", 0, 0, 0.7753], ["Au", "2b", 0.5, 0, 0.0785], ["Au", "4e", 0.5, 0.1769, 0.3094], ["Zn", "4e", 0.5, 0.1366, 0.6526]], "relaxed_in": "r²SCAN", "starting_structure": "a calculated one, made by putting other elements into a structure from the Materials Project or the Crystallography Open Database and relaxing it with the learned potential PET-OMat"}, "values": {"unscreened_plasma_energy_of_free_electrons_eV": 3.2, "least_unscreened_plasma_energy_over_polarisations_eV": 2.21, "polarisation_of_plasmon_and_onset": "along a", "lowest_plasmon_eV": 12.21, "interband_onset_eV": null, "reflectance_percent": {"450 nm": 50, "550 nm": 57, "633 nm": 58, "650 nm": 58}, "permittivity_at_633_nm": {"ε1": -2.3, "ε2": 24}, "interband_ε2": {"0.5 eV": 86, "0.75 eV": 46, "1 eV": 23, "1.25 eV": 21, "1.5 eV": 18, "2 eV": 23, "3 eV": 11, "5 eV": 8.6}, "plasmonic_quality_−ε1/ε2_at_633_nm": 0.1, "colour_CIELAB": {"L*": 80, "a*": 0, "b*": 7, "C*": 7}, "sunlight_absorbed_by_an_opaque_piece_percent": 42, "daylight_through_a_10_nm_film_percent": 24, "width_of_hyperbolic_range_eV": 0.0, "absorption_of_a_small_sphere_in_water_um2_per_um3": {"400 to 700 nm": 18, "700 to 1350 nm": 5.8}, "mean_interband_ε2_from_800_to_2500_nm": 34}, "ground_state": {"method": "r²SCAN", "program": "dft", "energy_above_hull_meV_per_atom": 54, "magnetic_order": "none"}, "notes_on_the_results": {"notes": ["The free electrons' plasma energy is 3.20 eV (4.5 along a, 2.5 along b and 2.2 along c). The plasmon is given for light polarised along a, where the crystal conducts best. That polarisation's ε₁ first rises through zero at 2.78 eV, but with an ε₂ of 11 that is too damped to count as a plasmon. The lowest zero that is sharp, or has little loss, is the plasmon at 12.21 eV.", "Up to 8 eV, the mean ε₂ of the transitions between bands has a local peak of 26 at 1.8 eV. For light polarised along a, the ε₂ of the transitions between bands is already over 1 at 0.3 eV, the lowest energy that is looked at, so no onset is given. A clear window, in which it stays under 1 just above the plasmon, is looked for only where the plasmon lies under 5 eV.", "At 633 nm, depending on the polarisation, it reflects 55% along a, 60% along b and 59% along c, a contrast of 6 points by the unrounded values.", "The absorption of a small sphere of it in water has no strong, clear peak between 0.5 and 5 eV, but rises to 53 μm² per μm³ by 5 eV. The sphere's plasmon needs ε₁ near −3.5 and a small ε₂.", "From 4.25 eV to 5.39 eV, ε₁ is negative for one polarisation and positive for another, and that is the widest of several such stretches. But to count as hyperbolic it has to be larger in size than ε₂ in both, and no such range is 0.05 eV wide. Within that stretch it comes nearest at 5.16 eV, where ε is −2.6 + 8.0i along a, 0.17 + 8.5i along b and 2.3 + 9.0i along c."]}, "run_times": {"this_property": ["r²SCAN single point with independent-particle optics (9 atoms, 396 k-points, 99-point k-mesh for the optics, 134 bands, k·p interpolation between the k-points): 97 s on 4 vCPUs (AMD EPYC)."]}}